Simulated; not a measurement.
{"formula": "CsPdI2Br6", "space_group": "C2", "property": "electric field gradients and quadrupole couplings", "method": {"name": "r²SCAN+rVV10", "program": "dft", "known_error": "In our tests on 74 crystals, none a known magnet or with a U, 83 quadrupole couplings lay typically 10% from the measured ones, but small ones can be far off, and in four salts with nearly degenerate d orbitals Fe's Mössbauer splittings were mostly 1.6 to 3 times too large."}, "notes": ["The gradients are for atoms at rest. Vzz is the tensor's principal value of largest size. A coupling is the size of eQVzz/h, for the isotope's tabulated quadrupole moment Q (Stone, IAEA, INDC(NDS)-0833, 2021). A site's number counts its element's sites in the structure's order.", "Spin–orbit coupling is left out, which can move the gradients at and beside I. In our tests it moved some heavy elements' by next to nothing, and Bi's in Bi₂Se₃ by over half.", "The gradients are those of the magnetic state, whose order, uneven filling of the orbitals or slight distortion can give a site a gradient or an asymmetry that the structure's symmetry forbids. Where it makes a site's atoms differ, the largest is given. An NQR line leaves out the hyperfine field of that order, which would split it.", "The remaining notes are on the crystal's structure and ground state.", "Without a U, the gap in r²SCAN+rVV10 of a compound with moments on an open d shell can be several times too narrow.", "r²SCAN+rVV10 can choose the wrong magnetic order, or give one to a crystal that really has none."], "caution": "The crystal's structure or ground state is in some doubt; see the notes after the results.", "structure": {"cell": {"a": 11.67, "b": 11.123, "c": 8.231, "beta": 129.95}, "sites": [["Cs", "2a", 0, 0, 0], ["Pd", "2b", 0, 0.5286, 0.5], ["I", "4c", 0.2329, 0.8706, 0.6708], ["Br", "4c", 0.1425, 0.3684, 0.7621], ["Br", "4c", 0.1544, 0.6799, 0.7981], ["Br", "4c", 0.1986, 0.5666, 0.4312]], "relaxed_in": "r²SCAN+rVV10", "starting_structure": "a calculated one from the Alexandria database"}, "values": {"sites": {"Cs": {"Vzz_1e21_V_per_m2": -8.74, "asymmetry": 0.01, "isotope": "133Cs", "quadrupole_coupling_size_MHz": 0.725, "highest_NQR_line_MHz": 0.155}, "Pd": {"Vzz_1e21_V_per_m2": null}, "I": {"Vzz_1e21_V_per_m2": 163, "asymmetry": 0.05, "isotope": "127I", "quadrupole_coupling_size_MHz": 2713, "highest_NQR_line_MHz": 814}, "Br1": {"Vzz_1e21_V_per_m2": 58.6, "asymmetry": 0.08, "Vzz_axis": "towards a neighbouring Pd", "isotope": "79Br", "quadrupole_coupling_size_MHz": 438, "highest_NQR_line_MHz": 219}, "Br2": {"Vzz_1e21_V_per_m2": -37.4, "asymmetry": 0.7, "Vzz_axis": "at 89° to its shortest bond (to Pd)", "isotope": "79Br", "quadrupole_coupling_size_MHz": 280, "highest_NQR_line_MHz": 151}, "Br3": {"Vzz_1e21_V_per_m2": 44.5, "asymmetry": 0.72, "Vzz_axis": "towards a neighbouring I", "isotope": "79Br", "quadrupole_coupling_size_MHz": 333, "highest_NQR_line_MHz": 180}}}, "ground_state": {"method": "r²SCAN+rVV10", "program": "dft", "energy_above_hull_meV_per_atom": 104, "magnetic_order": "antiferromagnetic"}, "notes_on_the_results": {"notes": ["In 10²¹ V/m², Vzz comes out as −5.64 (asymmetry 0.26) at Pd. That isn't given as a value, since it's what is left of large parts that cancel, on which our codes have disagreed.", "By Löwdin's projections, Br1's p orbital along the axis of Vzz holds 1.46 electrons, and the two across it 1.94 each on average; Br2's p orbital along the axis of Vzz holds 1.94 electrons, and the two across it 1.64 each on average; Br3's p orbital along the axis of Vzz holds 1.47 electrons, and the two across it 1.86 each on average. These counts move charge from anions to cations, so they compare only between sites with like neighbours, and to about 0.03 electron. In our tests such counts followed large changes of a gradient, but not always those of about 10%.", "The remaining notes are on the crystal's structure and ground state.", "The crystal's relaxation began in space group P1 with 10 atoms in the primitive cell, and ended within 0.03 Å of the higher symmetry of space group C2.", "Started from a learned potential's guess instead, DFT relaxes the crystal into another form, with space group P1 and 37.25 Å³ per atom, which is 7 meV per atom lower, and which the energy above the hull doesn't count.", "The spins lie 8.0 Å or more apart and hardly couple, so they would be paramagnetic at all but the lowest temperatures."]}, "run_times": {"this_property": ["r²SCAN+rVV10 single point with electric field gradients (20 atoms, 75 k-points, spin-polarised): 3.5 min on 16 vCPUs (Intel Xeon).", "r²SCAN+rVV10 single point (20 atoms, 75 k-points, spin-polarised): 4.6 min on 16 vCPUs (Intel Xeon).", "Together these used 2.2 vCPU-hours."]}}